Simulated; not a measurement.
{"property": "hyperfine couplings of a paramagnetic defect, as ESR and ENDOR would see them", "host": "β-Ga₂O₃", "formula": "Ga2O3", "defect": "Fe on a site of Ga next to Sn on a site of Ga", "symbol": "Fe_Ga–Sn_Ga", "charge": 1, "spin_S": "5/2", "lies_on": "site 2 of Ga's 2 kinds (6 O at a mean 2.00 Å in the crystal) and site 2 of Ga's 2 kinds (6 O at a mean 2.00 Å in the crystal)", "method": "Every coupling is calculated by DFT, and not measured, in the plane-wave PAW program VASP 6.6.1 (a patched build), with the tensors as in Szász, Hornos, Marsman and Gali (Phys. Rev. B 88, 075202). Each is under its method's name: the screened hybrid HSE06; DD-PBE0, an unscreened hybrid with a share of 1/ε∞ = 0.265 of exact exchange (with ε∞ from r²SCAN in our DFT code); the meta-GGA r²SCAN; or the GGA PBEsol. With less exact exchange a trapped carrier tends to spread further. The cell has 170 sites, on r²SCAN's lattice from our DFT code, with the Γ point alone, a cutoff of 405 eV and the PAW files Fe_pv, Ga_d_GW, O and Sn_d_GW. The starting structure and the spin came from an earlier search over sites, shapes and spins, in r²SCAN and HSE06 in our DFT code. HSE06 relaxed it at that spin, aiming at forces under 0.05 eV/Å. Each method was then made self-consistent at that one structure and spin, from HSE06's orbitals. The contact term includes VASP's perturbative term for the core's polarisation at Fe and O, which VASP finds with a GGA's potential in every method. It leaves out the frozen core's polarisation at Ga and Sn. No zero-field splitting is given, since this method can't give one for spins on heavier atoms or on separate anions. The calculation is scalar-relativistic, with no spin–orbit coupling, and so has no g shift and no orbital term. It has no vibrations either. Nuclear spins, moments and abundances are from EasySpin's table, after Stone (IAEA INDC(NDS)-0658 and 0650).", "lab_check": "For transition-metal guests' own nuclei, the method missed its check against 28 measured couplings: HSE06's median error in a coupling's size was 39%, with 8 within 30%. DD-PBE0's was 39%, r²SCAN's 51% and PBEsol's 48%. Even the 16 d³ and d⁵ ions of V to Fe, which have little orbital moment, were all too small in size in HSE06, by 30 to 57%. The 5 d⁷ and d⁸ ions of Co, Ni and Cu, whose orbital term is left out, were all too large, by 15 to 216%. For nuclei other than transition-metal guests' own, the method passed its check against 73 measured couplings of 45 centres: HSE06's median error in a coupling's size was 7%, with 65 within 30%. DD-PBE0's was 7%, r²SCAN's 10% and PBEsol's 19%. HSE06's median error in 16 measured quadrupole couplings' sizes was 8%, and 58 of 71 centres had the point group of their source's model. Signs weren't checked, and many of the measured values were read from abstracts or from others' tables. Another 8 measured centres have no finished calculation.", "known_error": "In tests in HSE06 on a few centres, the largest coupling of the atom with the most spin changed by up to 7% in a cell twice as large (5 centres, in SiC, AlN, Si₃N₄ and HfO₂), by up to 3% with a higher cutoff and finer grids (9 centres), and by under 1% when relaxed further (10). In the first two of those tests, weaker couplings changed by up to 11% and 6%. All of those were at the Γ point. For five more centres in smaller cells of InGaZnO₄, In₂O₃ and ZnO, three of them at a mean-value point, the higher cutoff and finer grids changed none by over 4%. In narrower gaps the spin reaches further, and the errors are larger: for Se⁺ in Si, in PBEsol, 512 sites on a mesh changed the nearest Si's coupling by about 20%, and a weaker one by over a factor of two. Each PAW file was tested on a few small radicals or free ions, against all-electron X2C in PySCF in the same functional, with the coupling's operator by our own code. Each isotope below has VASP's error in a for the worst test with s-like spin, and for the worst with pure p or d spin, whose a comes from polarisation alone, where there was such a test. Those errors are percentages of the all-electron HSE06 value, and a positive one lies on the side away from zero. With p or d spin, much of r²SCAN's and PBEsol's difference from HSE06 in a is this error in the core's treatment, so b and the atoms' spins compare the functionals more fairly. The field gradients weren't tested in that way. Quadrupole couplings of B, Zn, Ga, Ge and In may be somewhat off. Searching 61 defects again, with three times the random moves, found a lower state at 7 of their 183 stable charges (4%).", "definitions": "Couplings are for H = S·A·I, with the state's whole spin S, and include the sign of the isotope's magnetic moment. The isotropic part a is the contact term. The axial part b is half of the dipolar principal value of largest size, so an axial tensor has a + 2b along its axis and a − b across it. At g = 2, 28.0 MHz splits a line by 1 mT. Vzz is the electric field gradient's principal value of largest size, and η is |Vxx − Vyy|/|Vzz|. In the methods other than HSE06, b and Vzz are from the principal values whose axes lie nearest to HSE06's. An atom's spin is the net spin, in electrons, of all the space that is nearer to it than to any other atom, so a vacancy's is shared among its neighbours. The parts by angular momentum are those within its PAW sphere, which misses much of a diffuse orbital and can take in some of a neighbour's. Places are in Å from the defect's middle. They and the axes are in the Cartesian frame of the primitive cell below. A small v is a vacancy.", "notes": ["Spin lies in the d shell of Fe. Except in high-spin d⁵ and octahedral d³, the missing orbital term can change its couplings by up to a factor of three, or even their sign."], "structure_in_HSE06": {"in_words": "One Fe lies on a 6-fold site of Ga, with 6 O at 1.93 to 2.18 Å. One Sn lies on a 6-fold site of Ga, with 6 O at 2.01 to 2.10 Å. Those two atoms are 3.19 Å apart.", "atoms_as_element_x_y_z_spin": ["Fe -0.89 -0.77 -1.07 4.30", "Sn 0.89 0.77 1.07 0.00", "O -0.50 -2.30 -2.19 0.15", "O -2.80 -0.74 -1.35 0.12", "O -0.52 0.80 -2.17 0.14", "O 2.87 0.77 1.44 0.00", "O 0.54 -0.81 2.28 0.00", "O 0.55 2.36 2.28 0.00", "O -1.06 0.80 0.42 0.06", "O 1.08 -0.76 -0.33 0.07", "O 1.05 2.31 -0.35 0.00", "O -1.00 -2.28 0.41 0.07"]}, "spin_on_all_atoms_by_element": {"HSE06": {"Fe": 4.3, "Ga": 0.03, "O": 0.66, "Sn": 0.0}, "DD-PBE0": {"Fe": 4.32, "Ga": 0.03, "O": 0.65, "Sn": 0.0}, "r²SCAN": {"Fe": 4.19, "Ga": 0.04, "O": 0.77, "Sn": 0.0}, "PBEsol": {"Fe": 4.05, "Ga": 0.06, "O": 0.89, "Sn": 0.0}}, "isotopes": {"⁵⁷Fe": {"I": "1/2", "γ/2π_MHz/T": 1.379, "natural_abundance_percent": 2.119, "tests_on_radicals": {"with pure d spin": {"all_electron_a_in_HSE06_MHz": -40.0, "VASP's_error_percent": {"HSE06": -3, "r²SCAN": 23, "PBEsol": 2}}}}, "¹¹⁹Sn": {"I": "1/2", "γ/2π_MHz/T": -15.966, "natural_abundance_percent": 8.59, "tests_on_radicals": {"with s-like spin": {"all_electron_a_in_HSE06_MHz": -4108, "VASP's_error_percent": {"HSE06": -2, "r²SCAN": -3, "PBEsol": 4}}, "with pure p spin": {"all_electron_a_in_HSE06_MHz": -1134, "VASP's_error_percent": {"HSE06": -9, "r²SCAN": -22, "PBEsol": 8}}, "VASP's_error_in_b_in_HSE06_percent": 0}}, "¹⁷O": {"I": "5/2", "γ/2π_MHz/T": -5.774, "Q_barn": -0.0256, "natural_abundance_percent": 0.038, "tests_on_radicals": {"with s-like spin": {"all_electron_a_in_HSE06_MHz": -275, "VASP's_error_percent": {"HSE06": 3, "r²SCAN": 15, "PBEsol": 6}}, "with pure p spin": {"all_electron_a_in_HSE06_MHz": -58.8, "VASP's_error_percent": {"HSE06": 5, "r²SCAN": 69, "PBEsol": 19}}, "VASP's_error_in_b_in_HSE06_percent": 2}}, "⁶⁹Ga": {"I": "3/2", "γ/2π_MHz/T": 10.248, "Q_barn": 0.171, "natural_abundance_percent": 60.108, "tests_on_radicals": {"with s-like spin": {"all_electron_a_in_HSE06_MHz": 1783, "VASP's_error_percent": {"HSE06": -1, "r²SCAN": -3, "PBEsol": 0}}, "with pure p spin": {"all_electron_a_in_HSE06_MHz": -310, "VASP's_error_percent": {"HSE06": 22, "r²SCAN": 31, "PBEsol": 5}}, "VASP's_error_in_b_in_HSE06_percent": -2}}}, "about_the_shells": "No symmetry was imposed on the runs. The approximate point group has those of the crystal's operations that keep the nearby atoms within 0.07 Å (0.2 Å in a flexible network, if its bonds match), and the main spins and their couplings within 15%, in HSE06 or on a mesh if one was run. Spins and tensors are averaged over it, since the supercell and its k-point often have less symmetry than the defect. Where they split like nuclei by more than that, the group found is too low. A shell is the nuclei of one element that lie about as far from the defect's middle and whose principal values match within about 5% of the largest, by symmetry or by chance. Its values are their mean, and its place, neighbours and axis are those of one of them. Only the defect's own atoms, those with the most spin and the most strongly coupled are given, and none that lies nearly as close to the defect's image in the next cell. The values are for one frozen structure, whose spin can be gathered on fewer atoms than ESR finds. A real centre that hops or tunnels between like distortions shows their average, and one on another of the host's sites may differ.", "approximate_point_group": "C1", "shells": [{"nucleus": "⁵⁷Fe", "count": 1, "role": "the defect's own and the one with the most spin in HSE06", "place_Å": "-0.89 -0.77 -1.07", "neighbours": "6 O at 1.93 to 2.18 Å", "spin_on_each_atom": {"HSE06": 4.303, "DD-PBE0": 4.316, "r²SCAN": 4.19, "PBEsol": 4.046}, "spin_in_its_sphere_in_HSE06": {"s": 0.013, "p": 0.024, "d": 4.226}, "isotropic_a_MHz": {"HSE06": -20.6, "DD-PBE0": -21.0, "r²SCAN": -16.4, "PBEsol": -16.2}, "core's_part_of_a_in_HSE06_MHz": -29.9, "axial_b_MHz": {"HSE06": 0.1, "DD-PBE0": 0.1, "r²SCAN": 0.14, "PBEsol": 0.17}, "principal_values_in_HSE06_MHz": [-20.8, -20.7, -20.4], "axis_of_b_in_HSE06": "-0.26 0.96 0.12"}, {"nucleus": "¹¹⁹Sn", "count": 1, "role": "the defect's own", "place_Å": "0.89 0.77 1.07", "from_the_nearest_atom_with_the_most_spin_Å": 3.19, "neighbours": "6 O at 2.01 to 2.10 Å", "spin_on_each_atom": {"HSE06": 0.0, "DD-PBE0": 0.0, "r²SCAN": 0.001, "PBEsol": 0.001}, "isotropic_a_MHz": {"HSE06": 2.31, "DD-PBE0": 2.3, "r²SCAN": 2.25, "PBEsol": -0.82}, "axial_b_MHz": {"HSE06": -0.81, "DD-PBE0": -0.81, "r²SCAN": -0.76, "PBEsol": -0.72}, "principal_values_in_HSE06_MHz": [3.38, 2.86, 0.69], "axis_of_b_in_HSE06": "0.54 0.49 0.69"}, {"nucleus": "¹⁷O", "count": 1, "place_Å": "-2.80 -0.74 -1.35", "from_the_nearest_atom_with_the_most_spin_Å": 1.93, "neighbours": "2 Ga at 1.84 Å and 1 Fe at 1.93 Å", "spin_on_each_atom": {"HSE06": 0.125, "DD-PBE0": 0.123, "r²SCAN": 0.143, "PBEsol": 0.164}, "spin_in_its_sphere_in_HSE06": {"s": 0.01, "p": 0.096}, "isotropic_a_MHz": {"HSE06": -16.3, "DD-PBE0": -16.3, "r²SCAN": -18.8, "PBEsol": -17.2}, "core's_part_of_a_in_HSE06_MHz": 3.12, "axial_b_MHz": {"HSE06": -1.98, "DD-PBE0": -2.0, "r²SCAN": -1.87, "PBEsol": -1.46}, "principal_values_in_HSE06_MHz": [-20.3, -16.0, -12.7], "quadrupole_coupling_eQVzz/h_MHz": {"HSE06": 5.73, "DD-PBE0": 5.74, "r²SCAN": 5.44, "PBEsol": 5.26}, "η_in_HSE06": 0.18}, {"nucleus": "¹⁷O", "count": 1, "place_Å": "-0.50 -2.30 -2.19", "from_the_nearest_atom_with_the_most_spin_Å": 1.93, "neighbours": "2 Ga at 1.84 to 1.95 Å and 1 Fe at 1.93 Å", "spin_on_each_atom": {"HSE06": 0.154, "DD-PBE0": 0.152, "r²SCAN": 0.176, "PBEsol": 0.199}, "spin_in_its_sphere_in_HSE06": {"s": 0.008, "p": 0.122}, "isotropic_a_MHz": {"HSE06": -13.5, "DD-PBE0": -13.5, "r²SCAN": -15.9, "PBEsol": -13.1}, "core's_part_of_a_in_HSE06_MHz": 4.11, "axial_b_MHz": {"HSE06": -2.6, "DD-PBE0": -2.61, "r²SCAN": -2.58, "PBEsol": -2.16}, "principal_values_in_HSE06_MHz": [-18.7, -12.5, -9.29], "axis_of_b_in_HSE06": "-0.32 0.80 0.51", "quadrupole_coupling_eQVzz/h_MHz": {"HSE06": 4.21, "DD-PBE0": 4.22, "r²SCAN": 3.94, "PBEsol": 3.78}, "η_in_HSE06": 0.7}, {"nucleus": "¹⁷O", "count": 1, "place_Å": "-0.52 0.80 -2.17", "from_the_nearest_atom_with_the_most_spin_Å": 1.96, "neighbours": "2 Ga at 1.84 to 1.94 Å and 1 Fe at 1.96 Å", "spin_on_each_atom": {"HSE06": 0.137, "DD-PBE0": 0.135, "r²SCAN": 0.156, "PBEsol": 0.178}, "spin_in_its_sphere_in_HSE06": {"s": 0.008, "p": 0.108}, "isotropic_a_MHz": {"HSE06": -13.1, "DD-PBE0": -13.1, "r²SCAN": -15.4, "PBEsol": -12.9}, "core's_part_of_a_in_HSE06_MHz": 3.6, "axial_b_MHz": {"HSE06": -2.53, "DD-PBE0": -2.54, "r²SCAN": -2.52, "PBEsol": -2.13}, "principal_values_in_HSE06_MHz": [-18.1, -11.9, -9.19], "axis_of_b_in_HSE06": "0.29 0.81 -0.51", "quadrupole_coupling_eQVzz/h_MHz": {"HSE06": 4.5, "DD-PBE0": 4.5, "r²SCAN": 4.24, "PBEsol": 4.11}, "η_in_HSE06": 0.61}, {"nucleus": "¹⁷O", "count": 1, "place_Å": "-1.00 -2.28 0.41", "from_the_nearest_atom_with_the_most_spin_Å": 2.12, "neighbours": "3 Ga at 1.87 to 2.08 Å and 1 Fe at 2.12 Å", "spin_on_each_atom": {"HSE06": 0.073, "DD-PBE0": 0.072, "r²SCAN": 0.082, "PBEsol": 0.09}, "spin_in_its_sphere_in_HSE06": {"s": 0.006, "p": 0.058}, "isotropic_a_MHz": {"HSE06": -9.45, "DD-PBE0": -9.44, "r²SCAN": -10.9, "PBEsol": -9.82}, "core's_part_of_a_in_HSE06_MHz": 1.9, "axial_b_MHz": {"HSE06": -2.64, "DD-PBE0": -2.62, "r²SCAN": -2.78, "PBEsol": -2.7}, "principal_values_in_HSE06_MHz": [-14.7, -6.88, -6.74], "axis_of_b_in_HSE06": "-0.02 0.76 -0.65", "quadrupole_coupling_eQVzz/h_MHz": {"HSE06": -2.49, "DD-PBE0": -2.48, "r²SCAN": -2.4, "PBEsol": -2.45}, "η_in_HSE06": 0.39}, {"nucleus": "¹⁷O", "count": 1, "place_Å": "1.08 -0.76 -0.33", "from_the_nearest_atom_with_the_most_spin_Å": 2.1, "neighbours": "2 Ga at 1.89 to 2.13 Å, 1 Sn at 2.09 Å and 1 Fe at 2.10 Å", "spin_on_each_atom": {"HSE06": 0.07, "DD-PBE0": 0.069, "r²SCAN": 0.078, "PBEsol": 0.085}, "spin_in_its_sphere_in_HSE06": {"s": 0.005, "p": 0.055}, "isotropic_a_MHz": {"HSE06": -9.06, "DD-PBE0": -9.05, "r²SCAN": -10.4, "PBEsol": -9.44}, "core's_part_of_a_in_HSE06_MHz": 1.81, "axial_b_MHz": {"HSE06": -2.64, "DD-PBE0": -2.63, "r²SCAN": -2.78, "PBEsol": -2.73}, "principal_values_in_HSE06_MHz": [-14.3, -6.46, -6.37], "axis_of_b_in_HSE06": "0.92 -0.01 0.39", "quadrupole_coupling_eQVzz/h_MHz": {"HSE06": -2.59, "DD-PBE0": -2.59, "r²SCAN": -2.5, "PBEsol": -2.54}, "η_in_HSE06": 0.69}, {"nucleus": "⁶⁹Ga", "count": 1, "place_Å": "-0.97 -2.28 -3.96", "from_the_nearest_atom_with_the_most_spin_Å": 3.26, "neighbours": "4 O at 1.83 to 1.86 Å", "spin_on_each_atom": {"HSE06": 0.006, "DD-PBE0": 0.005, "r²SCAN": 0.007, "PBEsol": 0.009}, "spin_in_its_sphere_in_HSE06": {"s": 0.001, "p": 0.003, "d": 0.003}, "isotropic_a_MHz": {"HSE06": 4.87, "DD-PBE0": 4.76, "r²SCAN": 6.14, "PBEsol": 8.73}, "axial_b_MHz": {"HSE06": 0.79, "DD-PBE0": 0.78, "r²SCAN": 0.84, "PBEsol": 0.98}, "principal_values_in_HSE06_MHz": [6.45, 4.39, 3.76], "axis_of_b_in_HSE06": "0.23 0.08 0.97", "quadrupole_coupling_eQVzz/h_MHz": {"HSE06": 14.2, "DD-PBE0": 14.3, "r²SCAN": 13.9, "PBEsol": 14.0}, "η_in_HSE06": 0.52}], "agreement_between_methods": {"about": "Each is against HSE06. The overlap is 1 − Σ|s − s′|/Σ(|s| + |s′|) over all atoms, and is 1 where their spins are the same. The counts and the mean are over the shells above that have a principal value of 5 MHz or more in HSE06, and the mean is of the changes' sizes, in the principal value whose axis lies nearest to that of HSE06's largest. DD-PBE0 has nearly HSE06's share of exact exchange in this host, so their agreement is little test.", "DD-PBE0": {"overlap_of_the_atoms'_spins": 1.0, "shells_with_the_same_sign_of_a": "7 of 7", "same_strongest_shell": true, "mean_change_in_the_largest_principal_value_percent": 1}, "r²SCAN": {"overlap_of_the_atoms'_spins": 0.98, "shells_with_the_same_sign_of_a": "7 of 7", "same_strongest_shell": false, "mean_change_in_the_largest_principal_value_percent": 14}, "PBEsol": {"overlap_of_the_atoms'_spins": 0.95, "shells_with_the_same_sign_of_a": "7 of 7", "same_strongest_shell": false, "mean_change_in_the_largest_principal_value_percent": 15}}, "host_crystal": {"space_group": "C2/m", "primitive_cell_Å": ["0.0000 3.0398 0.0000", "-1.3888 0.0000 5.6410", "6.1283 -1.5199 0.0022"], "supercell_matrix": [[-2, -2, -1], [-4, 1, 0], [1, -1, -2]], "nearest_image_Å": 12.6}, "run_times": ["a rough start in PBEsol or PBEsol+U, an HSE06 relaxation, and the couplings in HSE06 and then in the three other methods, in VASP (170 atoms): 7,060 s on 32 vCPUs (Intel Xeon)."]}